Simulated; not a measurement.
{"material": "amorphous Al₂Be₂O₅ on GaN", "family": "amorphous insulators on GaN and silicon carbide", "design": {"channel": "GaN", "host": "Al", "guest": "Be", "share": 0.5, "nitrogen": 0}, "what": "one periodic stack of amorphous Al₂Be₂O₅ and GaN(0001), with two interfaces", "formula": "Al32Be32Ga120H18N120O89", "method": "Quenched from the melt with the learned potential PET-MAD, and partly relaxed in r²SCAN with the channel's inner planes held. The barriers use this stack's line-up, HSE06 edges for the channel, and dielectric-dependent PBE0 edges for the vibrating glass. The channel is two mirrored halves, whose backs are capped with hydrogen and face each other across a gap.", "check_against_measurements": {"summary": "Barriers for holes were compared with 18 photoemission values from three groups, mostly of simple oxides on GaN. A change of insulator within one group's values was 0.63 eV off, against 1.03 eV for predicting no change, but among the metal oxides alone it was hardly better than predicting no change. Barriers for electrons failed the same check (1.6 eV off, no better than no change), and oxynitrides, the interface's own dipole and the other properties are unchecked.", "properties": {"barrier for holes": {"bar": "missed, with an error in a change of 0.63 eV, where 0.5 was allowed and predicting no change gives 1.03", "least_change_taken_as_resolved": "0.65 eV"}}, "failed": {"barrier for electrons": "an error in a change of 1.63 eV, against a bar of 0.50 and 1.60 for predicting no change"}}, "known_limit": "Against 12 measured cases on GaN and SiC, ten of this method's conduction edges were within about 0.8 eV, as often high as low. MgO's was about 3 eV too low, and that of an oxide of Al and Ti 1.5 eV too high. So a change in the barrier for electrons between insulators was no better than predicting none.", "caveats": ["By our own rule, a cell is partly crystallised if its cations' strongest Bragg peak is over half a perfect crystal's. Glassy ones have 0.15 to 0.4 of it, and some lie between.", "The hybrid's gaps of these glasses can miss those of real films by about 2 eV either way. Silica's is 9.9 eV against a measured 8.9 (Afanas'ev and Stesmans, 2000), and MgO's barriers on GaN are 2.3 eV for holes and 0.1 for electrons, against a measured 1.2 and 2.8 (Supardan and colleagues, 2019)."], "against_photoemission": "This very pair wasn't compared. In the check's Al₂O₃ on GaN, the insulator's conduction edge over the channel's valence edge is 0.13 eV above the median of 3 series of measurements (whose values span 0.8 eV), and the barrier for holes is within 0.1 eV of the median of 2 series of measurements (whose values span 0.8 eV). In the check's Al₀.₆₄Ti₀.₃₆O₁.₆₈ on GaN, the insulator's conduction edge over the channel's valence edge is 1.55 eV above one group's measured value, and the barrier for holes is 0.66 eV above one group's measured value. This design may miss by another amount.", "quench_ps": 13.8, "partly_crystallised": false, "strongest_bragg_peak_of_the_cations": 0.156, "barriers_ev": {"electrons": 2.321, "holes": 2.191}, "r2scan_gap_at_one_k_point_ev": 2.173, "largest_force_left_ev_angstrom": 0.08, "structure_from_learned_potential": {"lattice_angstrom": [[9.567, 5.524, 0.0], [-9.567, 5.524, 0.0], [0.0, 0.0, 46.732]], "sites_fractional": [["Ga", 0.0064, 0.5012, 0.5999], ["Ga", 0.1696, 0.8339, 0.5988], ["Ga", 0.0039, 0.9957, 0.6013], ["Ga", 0.1713, 0.3412, 0.5991], ["Ga", 0.3363, 0.6723, 0.6015], ["Ga", 0.3343, 0.172, 0.6005], ["Ga", 0.5031, 0.5121, 0.6018], ["Ga", 0.6644, 0.8357, 0.5999], ["Ga", 0.4963, 0.0034, 0.6012], ["Ga", 0.6801, 0.3425, 0.6021], ["Ga", 0.8341, 0.6695, 0.5973], ["Ga", 0.8354, 0.1648, 0.5989], ["N", 0.1705, 0.6673, 0.5862], ["N", 0.3327, 0.0058, 0.5862], ["N", 0.1667, 0.1693, 0.5876], ["N", 0.3377, 0.5082, 0.5859], ["N", 0.4988, 0.8392, 0.5866], ["N", 0.5074, 0.3418, 0.5896], ["N", 0.6677, 0.6723, 0.5857], ["N", 0.837, 0.9983, 0.5874], ["N", 0.6666, 0.1685, 0.5879], ["N", 0.8407, 0.5035, 0.5857], ["N", 0.0043, 0.8345, 0.5852], ["N", 0.0004, 0.3311, 0.5857], ["Ga", 0.1674, 0.6663, 0.5447], ["Ga", 0.3333, 0.0008, 0.5447], ["Ga", 0.1664, 0.1667, 0.5452], ["Ga", 0.3345, 0.5019, 0.5447], ["Ga", 0.4991, 0.8337, 0.545], ["Ga", 0.5017, 0.3352, 0.546], ["Ga", 0.6661, 0.6672, 0.5444], ["Ga", 0.834, 0.9993, 0.5451], ["Ga", 0.666, 0.1668, 0.5454], ["Ga", 0.8344, 0.4999, 0.5445], ["Ga", 0.0009, 0.8338, 0.5442], ["Ga", 0.0002, 0.3331, 0.5443], ["N", 0.0, 0.5, 0.5311], ["N", 0.1667, 0.8333, 0.5311], ["N", 0.0, 0.0, 0.5311], ["N", 0.1667, 0.3333, 0.5311], ["N", 0.3333, 0.6667, 0.5311], ["N", 0.3333, 0.1667, 0.5311], ["N", 0.5, 0.5, 0.5311], ["N", 0.6667, 0.8333, 0.5311], ["N", 0.5, 0.0, 0.5311], ["N", 0.6667, 0.3333, 0.5311], ["N", 0.8333, 0.6667, 0.5311], ["N", 0.8333, 0.1667, 0.5311], ["Ga", 0.0, 0.5, 0.4892], ["Ga", 0.1667, 0.8333, 0.4892], ["Ga", 0.0, 0.0, 0.4892], ["Ga", 0.1667, 0.3333, 0.4892], ["Ga", 0.3333, 0.6667, 0.4892], ["Ga", 0.3333, 0.1667, 0.4892], ["Ga", 0.5, 0.5, 0.4892], ["Ga", 0.6667, 0.8333, 0.4892], ["Ga", 0.5, 0.0, 0.4892], ["Ga", 0.6667, 0.3333, 0.4892], ["Ga", 0.8333, 0.6667, 0.4892], ["Ga", 0.8333, 0.1667, 0.4892], ["N", 0.1667, 0.6667, 0.4755], ["N", 0.3333, 1.0, 0.4755], ["N", 0.1667, 0.1667, 0.4755], ["N", 0.3333, 0.5, 0.4755], ["N", 0.5, 0.8333, 0.4755], ["N", 0.5, 0.3333, 0.4755], ["N", 0.6667, 0.6667, 0.4755], ["N", 0.8333, 1.0, 0.4755], ["N", 0.6667, 0.1667, 0.4755], ["N", 0.8333, 0.5, 0.4755], ["N", 0.0, 0.8333, 0.4755], ["N", 1.0, 0.3333, 0.4755], ["Ga", 0.1667, 0.6667, 0.4337], ["Ga", 0.3333, 1.0, 0.4337], ["Ga", 0.1667, 0.1667, 0.4337], ["Ga", 0.3333, 0.5, 0.4337], ["Ga", 0.5, 0.8333, 0.4337], ["Ga", 0.5, 0.3333, 0.4337], ["Ga", 0.6667, 0.6667, 0.4337], ["Ga", 0.8333, 1.0, 0.4337], ["Ga", 0.6667, 0.1667, 0.4337], ["Ga", 0.8333, 0.5, 0.4337], ["Ga", 0.0, 0.8333, 0.4337], ["Ga", 1.0, 0.3333, 0.4337], ["N", 0.0, 0.5, 0.42], ["N", 0.1667, 0.8333, 0.42], ["N", 0.0, 0.0, 0.42], ["N", 0.1667, 0.3333, 0.42], ["N", 0.3333, 0.6667, 0.42], ["N", 0.3333, 0.1667, 0.42], ["N", 0.5, 0.5, 0.42], ["N", 0.6667, 0.8333, 0.42], ["N", 0.5, 0.0, 0.42], ["N", 0.6667, 0.3333, 0.42], ["N", 0.8333, 0.6667, 0.42], ["N", 0.8333, 0.1667, 0.42], ["Ga", 0.0, 0.5, 0.3781], ["Ga", 0.1667, 0.8333, 0.3781], ["Ga", 0.0, 0.0, 0.3781], ["Ga", 0.1667, 0.3333, 0.3781], ["Ga", 0.3333, 0.6667, 0.3781], ["Ga", 0.3333, 0.1667, 0.3781], ["Ga", 0.5, 0.5, 0.3781], ["Ga", 0.6667, 0.8333, 0.3781], ["Ga", 0.5, 0.0, 0.3781], ["Ga", 0.6667, 0.3333, 0.3781], ["Ga", 0.8333, 0.6667, 0.3781], ["Ga", 0.8333, 0.1667, 0.3781], ["N", 0.1667, 0.6667, 0.3644], ["N", 0.3333, 1.0, 0.3644], ["N", 0.1667, 0.1667, 0.3644], ["N", 0.3333, 0.5, 0.3644], ["N", 0.5, 0.8333, 0.3644], ["N", 0.5, 0.3333, 0.3644], ["N", 0.6667, 0.6667, 0.3644], ["N", 0.8333, 1.0, 0.3644], ["N", 0.6667, 0.1667, 0.3644], ["N", 0.8333, 0.5, 0.3644], ["N", 0.0, 0.8333, 0.3644], ["N", 1.0, 0.3333, 0.3644], ["H", 0.3333, 1.0, 0.3426], ["H", 0.1667, 0.1667, 0.3426], ["H", 0.3333, 0.5, 0.3426], ["H", 0.5, 0.8333, 0.3426], ["H", 0.6667, 0.6667, 0.3426], ["H", 0.6667, 0.1667, 0.3426], ["H", 0.8333, 0.5, 0.3426], ["H", 0.0, 0.8333, 0.3426], ["H", 1.0, 0.3333, 0.3426], ["Ga", 0.9918, 0.4916, 0.9975], ["Ga", 0.1633, 0.8309, 0.9975], ["Ga", 0.0061, 0.0016, 0.0007], ["Ga", 0.176, 0.3368, 0.0011], ["Ga", 0.3367, 0.6718, 0.002], ["Ga", 0.335, 0.1618, 0.9968], ["Ga", 0.5104, 0.5068, 0.0011], ["Ga", 0.6794, 0.8379, 0.0007], ["Ga", 0.5034, 0.9973, 0.0029], ["Ga", 0.6636, 0.3282, 0.9987], ["Ga", 0.8362, 0.6623, 0.0022], ["Ga", 0.8445, 0.1689, 0.9998], ["N", 0.1621, 0.662, 0.0119], ["N", 0.3324, 0.9958, 0.0136], ["N", 0.1739, 0.1683, 0.0131], ["N", 0.3398, 0.5047, 0.014], ["N", 0.5087, 0.8331, 0.0146], ["N", 0.4982, 0.3322, 0.0127], ["N", 0.6735, 0.6705, 0.0152], ["N", 0.8415, 0.0047, 0.0147], ["N", 0.6744, 0.1673, 0.013], ["N", 0.8306, 0.4927, 0.0144], ["N", 0.9998, 0.833, 0.0143], ["N", 0.008, 0.3368, 0.0132], ["Ga", 0.1648, 0.666, 0.0546], ["Ga", 0.332, 0.9994, 0.0551], ["Ga", 0.1684, 0.1668, 0.0552], ["Ga", 0.3344, 0.5006, 0.0558], ["Ga", 0.5016, 0.8333, 0.0562], ["Ga", 0.4993, 0.3325, 0.0548], ["Ga", 0.6676, 0.6674, 0.0562], ["Ga", 0.8345, 0.0008, 0.0559], ["Ga", 0.6686, 0.1677, 0.0552], ["Ga", 0.8329, 0.4984, 0.0556], ["Ga", 0.0002, 0.8335, 0.0556], ["Ga", 0.001, 0.3345, 0.0552], ["N", 0.0, 0.5, 0.0693], ["N", 0.1667, 0.8333, 0.0693], ["N", 0.0, 0.0, 0.0693], ["N", 0.1667, 0.3333, 0.0693], ["N", 0.3333, 0.6667, 0.0693], ["N", 0.3333, 0.1667, 0.0693], ["N", 0.5, 0.5, 0.0693], ["N", 0.6667, 0.8333, 0.0693], ["N", 0.5, 0.0, 0.0693], ["N", 0.6667, 0.3333, 0.0693], ["N", 0.8333, 0.6667, 0.0693], ["N", 0.8333, 0.1667, 0.0693], ["Ga", 0.0, 0.5, 0.1112], ["Ga", 0.1667, 0.8333, 0.1112], ["Ga", 0.0, 0.0, 0.1112], ["Ga", 0.1667, 0.3333, 0.1112], ["Ga", 0.3333, 0.6667, 0.1112], ["Ga", 0.3333, 0.1667, 0.1112], ["Ga", 0.5, 0.5, 0.1112], ["Ga", 0.6667, 0.8333, 0.1112], ["Ga", 0.5, 0.0, 0.1112], ["Ga", 0.6667, 0.3333, 0.1112], ["Ga", 0.8333, 0.6667, 0.1112], ["Ga", 0.8333, 0.1667, 0.1112], ["N", 0.1667, 0.6667, 0.1249], ["N", 0.3333, 1.0, 0.1249], ["N", 0.1667, 0.1667, 0.1249], ["N", 0.3333, 0.5, 0.1249], ["N", 0.5, 0.8333, 0.1249], ["N", 0.5, 0.3333, 0.1249], ["N", 0.6667, 0.6667, 0.1249], ["N", 0.8333, 1.0, 0.1249], ["N", 0.6667, 0.1667, 0.1249], ["N", 0.8333, 0.5, 0.1249], ["N", 0.0, 0.8333, 0.1249], ["N", 1.0, 0.3333, 0.1249], ["Ga", 0.1667, 0.6667, 0.1667], ["Ga", 0.3333, 1.0, 0.1667], ["Ga", 0.1667, 0.1667, 0.1667], ["Ga", 0.3333, 0.5, 0.1667], ["Ga", 0.5, 0.8333, 0.1667], ["Ga", 0.5, 0.3333, 0.1667], ["Ga", 0.6667, 0.6667, 0.1667], ["Ga", 0.8333, 1.0, 0.1667], ["Ga", 0.6667, 0.1667, 0.1667], ["Ga", 0.8333, 0.5, 0.1667], ["Ga", 0.0, 0.8333, 0.1667], ["Ga", 1.0, 0.3333, 0.1667], ["N", 0.0, 0.5, 0.1804], ["N", 0.1667, 0.8333, 0.1804], ["N", 0.0, 0.0, 0.1804], ["N", 0.1667, 0.3333, 0.1804], ["N", 0.3333, 0.6667, 0.1804], ["N", 0.3333, 0.1667, 0.1804], ["N", 0.5, 0.5, 0.1804], ["N", 0.6667, 0.8333, 0.1804], ["N", 0.5, 0.0, 0.1804], ["N", 0.6667, 0.3333, 0.1804], ["N", 0.8333, 0.6667, 0.1804], ["N", 0.8333, 0.1667, 0.1804], ["Ga", 0.0, 0.5, 0.2223], ["Ga", 0.1667, 0.8333, 0.2223], ["Ga", 0.0, 0.0, 0.2223], ["Ga", 0.1667, 0.3333, 0.2223], ["Ga", 0.3333, 0.6667, 0.2223], ["Ga", 0.3333, 0.1667, 0.2223], ["Ga", 0.5, 0.5, 0.2223], ["Ga", 0.6667, 0.8333, 0.2223], ["Ga", 0.5, 0.0, 0.2223], ["Ga", 0.6667, 0.3333, 0.2223], ["Ga", 0.8333, 0.6667, 0.2223], ["Ga", 0.8333, 0.1667, 0.2223], ["N", 0.1667, 0.6667, 0.236], ["N", 0.3333, 1.0, 0.236], ["N", 0.1667, 0.1667, 0.236], ["N", 0.3333, 0.5, 0.236], ["N", 0.5, 0.8333, 0.236], ["N", 0.5, 0.3333, 0.236], ["N", 0.6667, 0.6667, 0.236], ["N", 0.8333, 1.0, 0.236], ["N", 0.6667, 0.1667, 0.236], ["N", 0.8333, 0.5, 0.236], ["N", 0.0, 0.8333, 0.236], ["N", 1.0, 0.3333, 0.236], ["H", 0.3333, 1.0, 0.2578], ["H", 0.1667, 0.1667, 0.2578], ["H", 0.3333, 0.5, 0.2578], ["H", 0.5, 0.8333, 0.2578], ["H", 0.6667, 0.6667, 0.2578], ["H", 0.6667, 0.1667, 0.2578], ["H", 0.8333, 0.5, 0.2578], ["H", 0.0, 0.8333, 0.2578], ["H", 1.0, 0.3333, 0.2578], ["O", 0.7932, 0.4744, 0.7262], ["Al", 0.3665, 0.3885, 0.899], ["O", 0.0159, 0.2346, 0.8643], ["Al", 0.0739, 0.2287, 0.9376], ["Al", 0.3354, 0.1317, 0.9186], ["Al", 0.1218, 0.3458, 0.8362], ["O", 0.0515, 0.9921, 0.8631], ["O", 0.0316, 0.465, 0.6379], ["O", 0.64, 0.6906, 0.9117], ["Be", 0.5032, 0.7044, 0.6518], ["O", 0.0699, 0.289, 0.7791], ["O", 0.5334, 0.8603, 0.921], ["O", 0.9332, 0.6109, 0.6737], ["O", 0.5708, 0.6254, 0.7388], ["O", 0.5164, 0.3428, 0.7339], ["Be", 0.9123, 0.8746, 0.8476], ["O", 0.903, 0.4531, 0.7747], ["O", 0.4095, 0.4296, 0.8626], ["Be", 0.1789, 0.4945, 0.6523], ["Be", 0.3872, 0.3456, 0.8343], ["O", 0.1983, 0.6095, 0.7784], ["Be", 0.3153, 0.8367, 0.6524], ["O", 0.932, 0.0698, 0.9166], ["Al", 0.0353, 0.2987, 0.7015], ["Al", 0.047, 0.8907, 0.9394], ["Be", 0.4717, 0.9119, 0.7566], ["Al", 0.1695, 0.5783, 0.7152], ["O", 0.8319, 0.9292, 0.6805], ["Be", 0.5933, 0.358, 0.9342], ["O", 0.4956, 0.3077, 0.8228], ["O", 0.7862, 0.4537, 0.824], ["O", 0.8305, 0.1584, 0.6393], ["Be", 0.2643, 0.9582, 0.7683], ["O", 0.0695, 0.8898, 0.6872], ["O", 0.5504, 0.6816, 0.6869], ["Be", 0.7912, 0.7201, 0.7958], ["Al", 0.501, 0.0209, 0.6968], ["Be", 0.6426, 0.368, 0.8379], ["Be", 0.4199, 0.1166, 0.6539], ["O", 0.1676, 0.4741, 0.6858], ["O", 0.023, 0.0223, 0.9603], ["O", 0.1315, 0.8435, 0.7868], ["O", 0.2166, 0.3819, 0.6374], ["O", 0.503, 0.7301, 0.8723], ["Al", 0.0542, 0.3913, 0.8857], ["O", 0.3407, 0.6907, 0.6429], ["Be", 0.6319, 0.7755, 0.7572], ["Al", 0.4925, 0.1317, 0.8661], ["O", 0.426, 0.612, 0.8191], ["O", 0.3309, 0.8815, 0.6868], ["O", 0.8377, 0.6705, 0.6359], ["O", 0.5391, 0.0044, 0.7321], ["O", 0.7703, 0.2, 0.7476], ["O", 0.7121, 0.8919, 0.7333], ["O", 0.3323, 0.1135, 0.875], ["O", 0.6021, 0.2771, 0.9611], ["O", 0.4786, 0.0966, 0.9177], ["Be", 0.4826, 0.1146, 0.9528], ["O", 0.1927, 0.2377, 0.9063], ["O", 0.7578, 0.2105, 0.9157], ["Al", 0.2667, 0.2869, 0.66], ["Be", 0.4524, 0.1601, 0.8089], ["O", 0.619, 0.9013, 0.8303], ["Al", 0.0523, 0.4394, 0.7817], ["O", 0.6308, 0.8528, 0.6387], ["Al", 0.6805, 0.5434, 0.7422], ["O", 0.3339, 0.1835, 0.6413], ["O", 0.3787, 0.1127, 0.7804], ["O", 0.784, 0.8436, 0.8669], ["Al", 0.8603, 0.3708, 0.7399], ["Al", 0.3865, 0.5785, 0.8548], ["O", 0.7928, 0.6094, 0.964], ["O", 0.9744, 0.156, 0.7258], ["O", 0.1007, 0.6982, 0.719], ["Be", 0.8097, 0.4921, 0.7916], ["Be", 0.8713, 0.0054, 0.9484], ["Al", 0.8718, 0.3323, 0.6542], ["Al", 0.957, 0.5097, 0.8386], ["Be", 0.5349, 0.5301, 0.6698], ["Be", 0.4569, 0.8391, 0.9494], ["O", 0.6961, 0.7751, 0.7872], ["Be", 0.0389, 0.7835, 0.8138], ["O", 0.0322, 0.3534, 0.9216], ["O", 0.2636, 0.0215, 0.7335], ["Al", 0.0054, 0.7772, 0.6537], ["O", 0.2034, 0.4868, 0.8629], ["O", 0.1067, 0.1907, 0.6786], ["Be", 0.203, 0.2842, 0.7871], ["Al", 0.3603, 0.1947, 0.7494], ["Be", 0.1917, 0.7468, 0.7812], ["O", 0.6623, 0.033, 0.688], ["O", 0.3355, 0.1168, 0.9583], ["Al", 0.5995, 0.0386, 0.9107], ["Be", 0.8858, 0.2913, 0.9405], ["O", 0.2145, 0.36, 0.961], ["O", 0.4018, 0.3849, 0.6836], ["Al", 0.3609, 0.5308, 0.9503], ["O", 0.0262, 0.4143, 0.8201], ["O", 0.4907, 0.0733, 0.8292], ["Be", 0.7826, 0.7838, 0.8978], ["O", 0.7423, 0.4524, 0.9202], ["Al", 0.7663, 0.3508, 0.8945], ["O", 0.5264, 0.5571, 0.9623], ["Al", 0.7318, 0.0594, 0.7266], ["Be", 0.0721, 0.2091, 0.7511], ["Be", 0.6433, 0.8324, 0.8581], ["O", 0.9071, 0.4305, 0.9604], ["O", 0.1667, 0.8076, 0.6384], ["O", 0.0611, 0.6826, 0.8317], ["O", 0.4947, 0.9822, 0.9637], ["O", 0.5782, 0.0321, 0.8732], ["Be", 0.1789, 0.0011, 0.879], ["O", 0.929, 0.4394, 0.875], ["Be", 0.5143, 0.714, 0.9053], ["Al", 0.0143, 0.009, 0.6755], ["O", 0.7532, 0.5808, 0.7778], ["Al", 0.7242, 0.7894, 0.7058], ["O", 0.5096, 0.5711, 0.639], ["O", 0.1669, 0.9798, 0.9118], ["O", 0.4558, 0.3226, 0.9182], ["O", 0.8954, 0.1692, 0.9607], ["Al", 0.5282, 0.339, 0.6958], ["O", 0.8863, 0.3027, 0.6896], ["O", 0.3717, 0.5403, 0.9132], ["O", 0.9057, 0.7979, 0.8194], ["O", 0.4439, 0.9988, 0.6399], ["O", 0.6364, 0.3048, 0.8681], ["O", 0.34, 0.6443, 0.7284], ["O", 0.7413, 0.8573, 0.9622], ["Al", 0.0321, 0.1113, 0.8858], ["O", 0.0162, 0.9547, 0.6395], ["O", 0.2428, 0.307, 0.8191], ["O", 0.2291, 0.2345, 0.758], ["O", 0.3626, 0.6858, 0.962], ["Al", 0.1991, 0.8821, 0.7092], ["O", 0.1058, 0.8035, 0.9608], ["O", 0.317, 0.8472, 0.7612], ["Al", 0.7123, 0.695, 0.9454], ["Al", 0.7413, 0.9985, 0.6598], ["O", 0.7479, 0.3762, 0.6402], ["O", 0.0451, 0.4282, 0.734], ["Be", 0.7842, 0.5319, 0.6566], ["Be", 0.8316, 0.5077, 0.9482], ["O", 0.8131, 0.7053, 0.7192], ["Al", 0.5526, 0.7661, 0.8048], ["Be", 0.5654, 0.9956, 0.841], ["O", 0.6515, 0.4896, 0.6769], ["O", 0.4899, 0.1698, 0.6841], ["Be", 0.336, 0.6936, 0.7603], ["Al", 0.9176, 0.6324, 0.7096], ["O", 0.4986, 0.7959, 0.7705], ["Be", 0.465, 0.6303, 0.7171], ["O", 0.8838, 0.7941, 0.9221]]}, "structure_after_r2scan": {"lattice_angstrom": [[9.567, 5.524, 0.0], [-9.567, 5.524, 0.0], [0.0, 0.0, 46.732]], "sites_fractional": [["Ga", 0.0024, 0.4986, 0.5999], ["Ga", 0.1648, 0.8313, 0.599], ["Ga", 0.9999, 0.9932, 0.6014], ["Ga", 0.1682, 0.3396, 0.5984], ["Ga", 0.3342, 0.6723, 0.6019], ["Ga", 0.331, 0.1704, 0.6], ["Ga", 0.4997, 0.5111, 0.6017], ["Ga", 0.6621, 0.8348, 0.6], ["Ga", 0.4926, 0.0017, 0.6015], ["Ga", 0.6756, 0.3402, 0.602], ["Ga", 0.8302, 0.6672, 0.5973], ["Ga", 0.8311, 0.1624, 0.5987], ["N", 0.1673, 0.6651, 0.5864], ["N", 0.3288, 0.0033, 0.5862], ["N", 0.1632, 0.1673, 0.5874], ["N", 0.3348, 0.5076, 0.5858], ["N", 0.497, 0.8388, 0.5865], ["N", 0.5043, 0.3407, 0.5894], ["N", 0.6646, 0.6711, 0.5857], ["N", 0.8344, 0.9971, 0.5873], ["N", 0.663, 0.1671, 0.5877], ["N", 0.8375, 0.5015, 0.5858], ["N", 0.0005, 0.8323, 0.5852], ["N", 0.9969, 0.3294, 0.5856], ["Ga", 0.1672, 0.6661, 0.5448], ["Ga", 0.333, 0.0003, 0.5447], ["Ga", 0.1657, 0.1662, 0.5451], ["Ga", 0.3343, 0.5022, 0.5447], ["Ga", 0.4989, 0.8339, 0.5451], ["Ga", 0.5014, 0.3353, 0.546], ["Ga", 0.6658, 0.6672, 0.5445], ["Ga", 0.8337, 0.999, 0.5451], ["Ga", 0.6652, 0.1665, 0.5454], ["Ga", 0.8341, 0.4998, 0.5445], ["Ga", 0.0005, 0.8335, 0.5442], ["Ga", 0.9997, 0.333, 0.5443], ["N", 0.0, 0.5, 0.5311], ["N", 0.1667, 0.8333, 0.5311], ["N", 0.0, 0.0, 0.5311], ["N", 0.1667, 0.3333, 0.5311], ["N", 0.3333, 0.6667, 0.5311], ["N", 0.3333, 0.1667, 0.5311], ["N", 0.5, 0.5, 0.5311], ["N", 0.6667, 0.8333, 0.5311], ["N", 0.5, 0.0, 0.5311], ["N", 0.6667, 0.3333, 0.5311], ["N", 0.8333, 0.6667, 0.5311], ["N", 0.8333, 0.1667, 0.5311], ["Ga", 0.0, 0.5, 0.4892], ["Ga", 0.1667, 0.8333, 0.4892], ["Ga", 0.0, 0.0, 0.4892], ["Ga", 0.1667, 0.3333, 0.4892], ["Ga", 0.3333, 0.6667, 0.4892], ["Ga", 0.3333, 0.1667, 0.4892], ["Ga", 0.5, 0.5, 0.4892], ["Ga", 0.6667, 0.8333, 0.4892], ["Ga", 0.5, 0.0, 0.4892], ["Ga", 0.6667, 0.3333, 0.4892], ["Ga", 0.8333, 0.6667, 0.4892], ["Ga", 0.8333, 0.1667, 0.4892], ["N", 0.1667, 0.6667, 0.4755], ["N", 0.3333, 1.0, 0.4755], ["N", 0.1667, 0.1667, 0.4755], ["N", 0.3333, 0.5, 0.4755], ["N", 0.5, 0.8333, 0.4755], ["N", 0.5, 0.3333, 0.4755], ["N", 0.6667, 0.6667, 0.4755], ["N", 0.8333, 1.0, 0.4755], ["N", 0.6667, 0.1667, 0.4755], ["N", 0.8333, 0.5, 0.4755], ["N", 0.0, 0.8333, 0.4755], ["N", 1.0, 0.3333, 0.4755], ["Ga", 0.1667, 0.6667, 0.4337], ["Ga", 0.3333, 1.0, 0.4337], ["Ga", 0.1667, 0.1667, 0.4337], ["Ga", 0.3333, 0.5, 0.4337], ["Ga", 0.5, 0.8333, 0.4337], ["Ga", 0.5, 0.3333, 0.4337], ["Ga", 0.6667, 0.6667, 0.4337], ["Ga", 0.8333, 1.0, 0.4337], ["Ga", 0.6667, 0.1667, 0.4337], ["Ga", 0.8333, 0.5, 0.4337], ["Ga", 0.0, 0.8333, 0.4337], ["Ga", 1.0, 0.3333, 0.4337], ["N", 0.0, 0.5, 0.42], ["N", 0.1667, 0.8333, 0.42], ["N", 0.0, 0.0, 0.42], ["N", 0.1667, 0.3333, 0.42], ["N", 0.3333, 0.6667, 0.42], ["N", 0.3333, 0.1667, 0.42], ["N", 0.5, 0.5, 0.42], ["N", 0.6667, 0.8333, 0.42], ["N", 0.5, 0.0, 0.42], ["N", 0.6667, 0.3333, 0.42], ["N", 0.8333, 0.6667, 0.42], ["N", 0.8333, 0.1667, 0.42], ["Ga", 0.0, 0.5, 0.3781], ["Ga", 0.1667, 0.8333, 0.3781], ["Ga", 0.0, 0.0, 0.3781], ["Ga", 0.1667, 0.3333, 0.3781], ["Ga", 0.3333, 0.6667, 0.3781], ["Ga", 0.3333, 0.1667, 0.3781], ["Ga", 0.5, 0.5, 0.3781], ["Ga", 0.6667, 0.8333, 0.3781], ["Ga", 0.5, 0.0, 0.3781], ["Ga", 0.6667, 0.3333, 0.3781], ["Ga", 0.8333, 0.6667, 0.3781], ["Ga", 0.8333, 0.1667, 0.3781], ["N", 0.1667, 0.6667, 0.3644], ["N", 0.3333, 1.0, 0.3644], ["N", 0.1667, 0.1667, 0.3644], ["N", 0.3333, 0.5, 0.3644], ["N", 0.5, 0.8333, 0.3644], ["N", 0.5, 0.3333, 0.3644], ["N", 0.6667, 0.6667, 0.3644], ["N", 0.8333, 1.0, 0.3644], ["N", 0.6667, 0.1667, 0.3644], ["N", 0.8333, 0.5, 0.3644], ["N", 0.0, 0.8333, 0.3644], ["N", 1.0, 0.3333, 0.3644], ["H", 0.3333, 1.0, 0.3426], ["H", 0.1667, 0.1667, 0.3426], ["H", 0.3333, 0.5, 0.3426], ["H", 0.5, 0.8333, 0.3426], ["H", 0.6667, 0.6667, 0.3426], ["H", 0.6667, 0.1667, 0.3426], ["H", 0.8333, 0.5, 0.3426], ["H", 0.0, 0.8333, 0.3426], ["H", 1.0, 0.3333, 0.3426], ["Ga", 0.9882, 0.4897, 0.9975], ["Ga", 0.16, 0.8289, 0.9975], ["Ga", 0.0034, 0.9994, 0.0008], ["Ga", 0.1726, 0.3343, 0.0012], ["Ga", 0.3338, 0.6698, 0.0022], ["Ga", 0.3324, 0.1596, 0.997], ["Ga", 0.5074, 0.5045, 0.0012], ["Ga", 0.6767, 0.8359, 0.0009], ["Ga", 0.5008, 0.9954, 0.003], ["Ga", 0.6608, 0.326, 0.9987], ["Ga", 0.8334, 0.6605, 0.0022], ["Ga", 0.8415, 0.1671, 1.0], ["N", 0.1596, 0.6605, 0.0119], ["N", 0.33, 0.9939, 0.0137], ["N", 0.1713, 0.1664, 0.0132], ["N", 0.3369, 0.5025, 0.0141], ["N", 0.5062, 0.8313, 0.0147], ["N", 0.4958, 0.3305, 0.0129], ["N", 0.6709, 0.6686, 0.0153], ["N", 0.8392, 0.003, 0.0147], ["N", 0.6719, 0.1654, 0.0132], ["N", 0.8281, 0.4912, 0.0145], ["N", 0.9973, 0.8313, 0.0144], ["N", 0.0053, 0.3353, 0.0133], ["Ga", 0.1642, 0.6658, 0.0545], ["Ga", 0.3316, 0.9991, 0.0551], ["Ga", 0.1681, 0.1665, 0.0552], ["Ga", 0.334, 0.5003, 0.0558], ["Ga", 0.5014, 0.8331, 0.0561], ["Ga", 0.499, 0.3323, 0.0548], ["Ga", 0.6673, 0.6672, 0.0562], ["Ga", 0.8343, 0.0006, 0.0559], ["Ga", 0.6682, 0.1675, 0.0552], ["Ga", 0.8326, 0.4983, 0.0556], ["Ga", 0.9998, 0.8333, 0.0556], ["Ga", 0.0007, 0.3344, 0.0552], ["N", 0.0, 0.5, 0.0693], ["N", 0.1667, 0.8333, 0.0693], ["N", 0.0, 0.0, 0.0693], ["N", 0.1667, 0.3333, 0.0693], ["N", 0.3333, 0.6667, 0.0693], ["N", 0.3333, 0.1667, 0.0693], ["N", 0.5, 0.5, 0.0693], ["N", 0.6667, 0.8333, 0.0693], ["N", 0.5, 0.0, 0.0693], ["N", 0.6667, 0.3333, 0.0693], ["N", 0.8333, 0.6667, 0.0693], ["N", 0.8333, 0.1667, 0.0693], ["Ga", 0.0, 0.5, 0.1112], ["Ga", 0.1667, 0.8333, 0.1112], ["Ga", 0.0, 0.0, 0.1112], ["Ga", 0.1667, 0.3333, 0.1112], ["Ga", 0.3333, 0.6667, 0.1112], ["Ga", 0.3333, 0.1667, 0.1112], ["Ga", 0.5, 0.5, 0.1112], ["Ga", 0.6667, 0.8333, 0.1112], ["Ga", 0.5, 0.0, 0.1112], ["Ga", 0.6667, 0.3333, 0.1112], ["Ga", 0.8333, 0.6667, 0.1112], ["Ga", 0.8333, 0.1667, 0.1112], ["N", 0.1667, 0.6667, 0.1249], ["N", 0.3333, 1.0, 0.1249], ["N", 0.1667, 0.1667, 0.1249], ["N", 0.3333, 0.5, 0.1249], ["N", 0.5, 0.8333, 0.1249], ["N", 0.5, 0.3333, 0.1249], ["N", 0.6667, 0.6667, 0.1249], ["N", 0.8333, 1.0, 0.1249], ["N", 0.6667, 0.1667, 0.1249], ["N", 0.8333, 0.5, 0.1249], ["N", 0.0, 0.8333, 0.1249], ["N", 1.0, 0.3333, 0.1249], ["Ga", 0.1667, 0.6667, 0.1667], ["Ga", 0.3333, 1.0, 0.1667], ["Ga", 0.1667, 0.1667, 0.1667], ["Ga", 0.3333, 0.5, 0.1667], ["Ga", 0.5, 0.8333, 0.1667], ["Ga", 0.5, 0.3333, 0.1667], ["Ga", 0.6667, 0.6667, 0.1667], ["Ga", 0.8333, 1.0, 0.1667], ["Ga", 0.6667, 0.1667, 0.1667], ["Ga", 0.8333, 0.5, 0.1667], ["Ga", 0.0, 0.8333, 0.1667], ["Ga", 1.0, 0.3333, 0.1667], ["N", 0.0, 0.5, 0.1804], ["N", 0.1667, 0.8333, 0.1804], ["N", 0.0, 0.0, 0.1804], ["N", 0.1667, 0.3333, 0.1804], ["N", 0.3333, 0.6667, 0.1804], ["N", 0.3333, 0.1667, 0.1804], ["N", 0.5, 0.5, 0.1804], ["N", 0.6667, 0.8333, 0.1804], ["N", 0.5, 0.0, 0.1804], ["N", 0.6667, 0.3333, 0.1804], ["N", 0.8333, 0.6667, 0.1804], ["N", 0.8333, 0.1667, 0.1804], ["Ga", 0.0, 0.5, 0.2223], ["Ga", 0.1667, 0.8333, 0.2223], ["Ga", 0.0, 0.0, 0.2223], ["Ga", 0.1667, 0.3333, 0.2223], ["Ga", 0.3333, 0.6667, 0.2223], ["Ga", 0.3333, 0.1667, 0.2223], ["Ga", 0.5, 0.5, 0.2223], ["Ga", 0.6667, 0.8333, 0.2223], ["Ga", 0.5, 0.0, 0.2223], ["Ga", 0.6667, 0.3333, 0.2223], ["Ga", 0.8333, 0.6667, 0.2223], ["Ga", 0.8333, 0.1667, 0.2223], ["N", 0.1667, 0.6667, 0.236], ["N", 0.3333, 1.0, 0.236], ["N", 0.1667, 0.1667, 0.236], ["N", 0.3333, 0.5, 0.236], ["N", 0.5, 0.8333, 0.236], ["N", 0.5, 0.3333, 0.236], ["N", 0.6667, 0.6667, 0.236], ["N", 0.8333, 1.0, 0.236], ["N", 0.6667, 0.1667, 0.236], ["N", 0.8333, 0.5, 0.236], ["N", 0.0, 0.8333, 0.236], ["N", 1.0, 0.3333, 0.236], ["H", 0.3333, 1.0, 0.2578], ["H", 0.1667, 0.1667, 0.2578], ["H", 0.3333, 0.5, 0.2578], ["H", 0.5, 0.8333, 0.2578], ["H", 0.6667, 0.6667, 0.2578], ["H", 0.6667, 0.1667, 0.2578], ["H", 0.8333, 0.5, 0.2578], ["H", 0.0, 0.8333, 0.2578], ["H", 1.0, 0.3333, 0.2578], ["O", 0.7829, 0.4663, 0.7266], ["Al", 0.3566, 0.3825, 0.8995], ["O", 0.0002, 0.2283, 0.8649], ["Al", 0.0658, 0.2257, 0.9374], ["Al", 0.3269, 0.1242, 0.9189], ["Al", 0.1074, 0.3382, 0.8367], ["O", 0.0406, 0.9865, 0.8635], ["O", 0.0179, 0.4559, 0.6381], ["O", 0.631, 0.6856, 0.912], ["Be", 0.4959, 0.7048, 0.6513], ["O", 0.078, 0.2972, 0.7801], ["O", 0.525, 0.8548, 0.921], ["O", 0.9214, 0.6035, 0.674], ["O", 0.5546, 0.6149, 0.7393], ["O", 0.5097, 0.3367, 0.7338], ["Be", 0.9005, 0.8703, 0.8478], ["O", 0.8816, 0.4318, 0.7756], ["O", 0.4049, 0.4259, 0.8636], ["Be", 0.1537, 0.47, 0.6528], ["Be", 0.376, 0.3346, 0.8362], ["O", 0.1813, 0.6037, 0.7793], ["Be", 0.3075, 0.8332, 0.652], ["O", 0.9231, 0.0643, 0.9171], ["Al", 0.0298, 0.293, 0.7022], ["Al", 0.0381, 0.8841, 0.9395], ["Be", 0.4516, 0.904, 0.7567], ["Al", 0.1559, 0.5725, 0.7149], ["O", 0.8222, 0.9291, 0.6816], ["Be", 0.5828, 0.3521, 0.9348], ["O", 0.4825, 0.2973, 0.8235], ["O", 0.7721, 0.4467, 0.8247], ["O", 0.816, 0.1514, 0.6388], ["Be", 0.2501, 0.9513, 0.7686], ["O", 0.0558, 0.8833, 0.6874], ["O", 0.5394, 0.6764, 0.6872], ["Be", 0.777, 0.7131, 0.7957], ["Al", 0.4815, 0.0141, 0.6959], ["Be", 0.6292, 0.3598, 0.8386], ["Be", 0.4114, 0.1156, 0.6533], ["O", 0.1568, 0.4674, 0.6859], ["O", 0.0153, 0.0156, 0.9606], ["O", 0.1186, 0.8397, 0.7877], ["O", 0.2088, 0.3795, 0.6369], ["O", 0.4922, 0.7222, 0.8724], ["Al", 0.0437, 0.3868, 0.8862], ["O", 0.3461, 0.7046, 0.6424], ["Be", 0.6143, 0.7649, 0.757], ["Al", 0.4824, 0.1227, 0.8667], ["O", 0.4131, 0.6039, 0.8191], ["O", 0.314, 0.876, 0.6867], ["O", 0.8291, 0.6642, 0.6359], ["O", 0.5163, 0.9996, 0.732], ["O", 0.7709, 0.1866, 0.7451], ["O", 0.693, 0.8818, 0.733], ["O", 0.323, 0.107, 0.8753], ["O", 0.5932, 0.2713, 0.9616], ["O", 0.4702, 0.09, 0.918], ["Be", 0.4754, 0.1089, 0.953], ["O", 0.1813, 0.2336, 0.906], ["O", 0.7487, 0.206, 0.9162], ["Al", 0.2581, 0.2829, 0.6592], ["Be", 0.4418, 0.1502, 0.8097], ["O", 0.6076, 0.8931, 0.8304], ["Al", 0.039, 0.4326, 0.7828], ["O", 0.6296, 0.8495, 0.6387], ["Al", 0.6677, 0.5358, 0.7424], ["O", 0.3274, 0.1829, 0.6406], ["O", 0.3752, 0.1013, 0.7804], ["O", 0.7734, 0.8392, 0.8674], ["Al", 0.8481, 0.3601, 0.74], ["Al", 0.3761, 0.5703, 0.8549], ["O", 0.7851, 0.6048, 0.9643], ["O", 0.016, 0.1684, 0.7262], ["O", 0.0871, 0.6927, 0.7191], ["Be", 0.7944, 0.4812, 0.7921], ["Be", 0.865, 0.0003, 0.9487], ["Al", 0.8583, 0.3225, 0.6543], ["Al", 0.9423, 0.5026, 0.8394], ["Be", 0.524, 0.5273, 0.6697], ["Be", 0.4508, 0.8344, 0.9495], ["O", 0.6801, 0.7657, 0.7869], ["Be", 0.0235, 0.7773, 0.8144], ["O", 0.0233, 0.3498, 0.922], ["O", 0.2502, 0.0168, 0.7341], ["Al", 0.9958, 0.7714, 0.6538], ["O", 0.1931, 0.4792, 0.8634], ["O", 0.095, 0.1848, 0.6754], ["Be", 0.207, 0.2888, 0.79], ["Al", 0.358, 0.189, 0.7504], ["Be", 0.1744, 0.7399, 0.7815], ["O", 0.639, 0.0183, 0.6876], ["O", 0.3282, 0.11, 0.9587], ["Al", 0.5925, 0.0332, 0.911], ["Be", 0.8775, 0.2869, 0.9407], ["O", 0.207, 0.3562, 0.9611], ["O", 0.3901, 0.3807, 0.6836], ["Al", 0.3543, 0.5265, 0.9505], ["O", 0.0111, 0.407, 0.8211], ["O", 0.4803, 0.0647, 0.8299], ["Be", 0.7731, 0.7786, 0.898], ["O", 0.7317, 0.4463, 0.9208], ["Al", 0.7555, 0.345, 0.8949], ["O", 0.5196, 0.5527, 0.9625], ["Al", 0.6945, 0.0388, 0.7259], ["Be", 0.0962, 0.2237, 0.7525], ["Be", 0.6315, 0.8256, 0.8583], ["O", 0.898, 0.4255, 0.9609], ["O", 0.1574, 0.8028, 0.6383], ["O", 0.0436, 0.6755, 0.8322], ["O", 0.4898, 0.9779, 0.9638], ["O", 0.571, 0.0256, 0.8736], ["Be", 0.169, 0.9961, 0.8793], ["O", 0.9182, 0.4351, 0.8757], ["Be", 0.505, 0.7081, 0.9054], ["Al", 0.0037, 0.0042, 0.6753], ["O", 0.7425, 0.5736, 0.7779], ["Al", 0.7129, 0.7836, 0.7055], ["O", 0.5007, 0.5686, 0.6389], ["O", 0.1583, 0.9738, 0.9121], ["O", 0.4441, 0.3153, 0.919], ["O", 0.89, 0.1661, 0.961], ["Al", 0.5166, 0.3353, 0.6956], ["O", 0.8768, 0.2837, 0.6888], ["O", 0.3628, 0.5347, 0.9135], ["O", 0.8909, 0.7931, 0.8194], ["O", 0.4368, 0.9989, 0.64], ["O", 0.6245, 0.2969, 0.8688], ["O", 0.3251, 0.6358, 0.7288], ["O", 0.7351, 0.8529, 0.9624], ["Al", 0.0195, 0.1058, 0.8858], ["O", 0.0033, 0.9459, 0.6394], ["O", 0.2309, 0.297, 0.8223], ["O", 0.2446, 0.2443, 0.7621], ["O", 0.3574, 0.6819, 0.9624], ["Al", 0.1842, 0.8766, 0.7097], ["O", 0.0968, 0.7974, 0.9612], ["O", 0.2973, 0.8366, 0.7607], ["Al", 0.7049, 0.6903, 0.9454], ["Al", 0.7315, 0.9955, 0.6602], ["O", 0.7368, 0.37, 0.6406], ["O", 0.0309, 0.424, 0.7335], ["Be", 0.7735, 0.526, 0.6567], ["Be", 0.8231, 0.5029, 0.9485], ["O", 0.7984, 0.6969, 0.7193], ["Al", 0.5382, 0.7589, 0.8048], ["Be", 0.5565, 0.9888, 0.8414], ["O", 0.6402, 0.4853, 0.6768], ["O", 0.4766, 0.1659, 0.6839], ["Be", 0.3183, 0.6856, 0.7607], ["Al", 0.9037, 0.6244, 0.7098], ["O", 0.4828, 0.7908, 0.7707], ["Be", 0.4508, 0.6217, 0.7174], ["O", 0.875, 0.7881, 0.9221]]}, "definitions": "The barrier for holes is the channel's valence edge less the insulator's, and that for electrons is the insulator's conduction edge less the channel's. By our own rule, the glass's valence edge passes over one filled level for every 20 anions, which in oxides usually puts it 0.2 to 0.7 eV under the highest, and with nitrogen can put it further. Its conduction edge passes over up to as many empty levels that are spread over fewer than ten atoms.", "run_times": ["r²SCAN and HSE06 on the channel's crystal (4 atoms): 11 s on 16 vCPUs (Intel Xeon).", "melt, quench and vibrations of the glass with PET-MAD, 6 runs (135 atoms): 2,128 to 3,064 s each on 4 vCPUs (AMD EPYC).", "r²SCAN relaxation of the glass in the DFT code, 6 runs (135 atoms): 170 to 282 s each on 16 vCPUs (AMD EPYC, Intel Xeon).", "levels of the glass in the DFT code, once with HSE06 and twice with dielectric-dependent PBE0, 6 runs (135 atoms): 142 to 281 s each on 16 vCPUs (AMD EPYC, Intel Xeon).", "melt and quench of the insulator on the channel with PET-MAD, 10 runs (321 atoms): 1,097 to 2,917 s each on 16 vCPUs (AMD EPYC, Intel Xeon).", "r²SCAN relaxation of the stack in the DFT code, 10 runs (411 atoms): 335 to 774 s each on 16 vCPUs (AMD EPYC, Intel Xeon)."]}